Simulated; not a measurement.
{"formula": "Y5Ge6", "space_group": "Cmmm", "property": "surface energy and work function", "of": {"face": "(0 0 1)", "terminations": ["Y2Ge4, with Y3Ge2 at 2.13 Å beneath it as cut", "Y3Ge2, with Y2Ge4 at 2.13 Å beneath it as cut"]}, "method": {"name": "r²SCAN on a slab", "program": "dft", "known_error": "In our r²SCAN tests, work functions were 0.2 eV too low on average and up to 0.7 (37 faces of 16 crystals), and five elements' mean surface energies within 21% of measurement; compounds' are untested."}, "notes": ["The surface stress is rough: in our test on one face of a metal, it went from 0.8 to 1.9 N/m with the mesh and the thickness.", "The cut breaks 31.2 Y–Ge (2.94 to 3.59 Å) bonds per nm², for the two new faces together.", "The slab's two sides differ, so its energy and stress are their means, and any pair of numbers is in the order of the terminations.", "The slab is bare and stoichiometric. A learned potential (PET-OMat) chose its cut and starting positions, from which r²SCAN relaxed it, with its middle held. A reconstruction may have been missed, and no other thickness was tried."], "structure": {"cell": {"a": 3.971, "b": 29.012, "c": 4.262}, "sites": [["Y", "2a", 0, 0, 0], ["Y", "4i", 0, 0.3856, 0], ["Y", "4j", 0, 0.1992, 0.5], ["Ge", "4i", 0, 0.2813, 0], ["Ge", "4j", 0, 0.0996, 0.5], ["Ge", "4j", 0, 0.4581, 0.5]], "relaxed_in": "r²SCAN", "starting_structure": "a calculated one from the Alexandria database", "slab": {"atoms": 33, "thickness_A": 12.8, "surface_cell": {"a": 3.97, "b": 14.64, "gamma": 97.8}}}, "values": {"mean_surface_energy_J_per_m2": 1.51, "work_function_eV": [3.97, 3.71], "mean_tensile_surface_stress_averaged_over_directions_N_per_m": 1.3, "outer_atoms_move_out_from_slab_middle_A": [{"Ge": {"least": -0.01, "greatest": 0.14}, "Y": -0.05}, {"Y": {"least": -0.22, "greatest": -0.01}, "Ge": 0.07}]}, "ground_state": {"method": "r²SCAN", "program": "dft", "energy_above_hull_meV_per_atom": 45, "magnetic_order": "none"}, "notes_on_the_results": {"notes": ["Another cut of this face gives 1.52 J/m²."]}, "run_times": {"this_property": ["The learned potential PET-OMat, first guess at the structure, which DFT may not use (11 atoms): 12 s on 4 vCPUs (AMD EPYC).", "The learned potential PET-OMat, screening and relaxations of candidate slabs, 3 runs (at most 112 atoms): from 41 s (1 face) to 4.2 min (14 faces) on 16 vCPUs (AMD EPYC), summing to 6.2 min.", "r²SCAN relaxation in a fixed cell, 5 runs (cell with vacuum): from 31 s (22 atoms, 45 k-points, 5 steps) to 69 s (33 atoms, 30 k-points, 5 steps) on 16 vCPUs (AMD EPYC), summing to 3.9 min.", "r²SCAN single point, 9 runs: from 28 s (22 atoms, 91 k-points, cell with vacuum) to 71 s (33 atoms, 56 k-points, cell with vacuum) on 16 vCPUs (AMD EPYC), summing to 6.6 min.", "Together these used 4.5 vCPU-hours.", "These runs were for 5 cuts of its faces together."]}}